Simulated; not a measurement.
{"formula": "Ba4TaP4", "space_group": "P4_2/nmc", "property": "relaxed structure and formation energy", "method": {"name": "r²SCAN+rVV10", "program": "dft", "known_error": "On compounds with a large volume per atom in our tests, it missed measured formation enthalpies by 0.06 eV per atom and volumes by 1.7% on average. Its competing phases and elements may have used any of our builds. Put on one zero, their energies agreed within 0.13 meV per atom in nine of ten, but about one magnetic run in fifty ended in another state."}, "notes": ["A learned potential took the relaxation's first steps, and DFT finished it. No distortion of lower symmetry was looked for, except any that an order of spins or orbitals brings, so the crystal may be unstable against one.", "The values with spin–orbit coupling rest on a further run, with no atom moved and the spins started along c. All the others leave it out.", "The hull is built from a list of measured and predicted phases of these elements, in the same method. Most of those were relaxed by a learned potential and then loosely by DFT, which in a few left the potential's cell as it was.", "In our tests the cohesive energies of 22 transition metals missed by 0.4 eV per atom on average, and a compound carries its elements' errors in proportion.", "The formation energy is relative to bcc Ba, bcc Ta and black P (measured enthalpies usually start from red P or else from white P, which lies higher).", "Our list of phases has no other structure of this formula, so none was compared.", "r²SCAN+rVV10 can give a metal moments that are too large, or that the real one lacks, and can choose the wrong order."], "caution": "Some of these results are doubtful; see the notes after them.", "values": {"formation_energy_eV_per_atom": -1.158, "energy_above_hull_meV_per_atom": 70, "cohesive_energy_eV_per_atom": 4.65, "band_gap_eV": 0.0, "states_at_fermi_level_per_eV_per_atom": 0.26, "unenhanced_sommerfeld_coefficient_mJ_per_K2_per_mol_of_atoms": 0.61, "density_g_per_cm3": 4.92, "volume_Å3_per_atom": 32.06, "magnetic_order": "ferromagnetic", "kind_of_order_is_decided_in_this_method": true, "net_moment_μB_per_formula_unit": 0.95, "formation_energy_with_spin_orbit_eV_per_atom": -1.158, "band_gap_with_spin_orbit_eV": 0.0, "states_at_fermi_level_with_spin_orbit_per_eV_per_atom": 0.27, "dimensions_of_bonding": 3, "is_polar": false, "nearest_neighbours_Å": {"Ta–P": 2.4, "Ba–P": 3.29}, "neighbours": {"Ba": "6 P at 3.29 to 3.61 Å and 1 Ta at 3.41 Å [BaP₆ octahedron, angles 67 to 104°]", "Ta": "4 P at 2.40 Å [TaP₄ tetrahedron]", "P": "1 Ta at 2.40 Å and 6 Ba at 3.29 to 3.61 Å"}, "lowest_mixture_of_other_formulas": [{"formula": "Ba4P3", "space_group": "Pbam", "share_of_atoms": 0.778, "formation_energy_eV_per_atom": -1.28, "structure_is_from": "the Materials Project"}, {"formula": "TaP", "space_group": "I4_1md", "share_of_atoms": 0.222, "formation_energy_eV_per_atom": -1.046, "structure_is_from": "the Materials Project"}], "energy_above_that_mixture_meV_per_atom": 70}, "structure": {"origin_choice": 2, "cell": {"a": 9.214, "c": 6.798}, "sites": [["Ba", "8g", 0.25, 0.0307, 0.5772], ["Ta", "2a", 0.75, 0.25, 0.75], ["P", "8g", 0.25, 0.5338, 0.0535]], "relaxed_in": "r²SCAN+rVV10", "before_relaxation": {"source": "a calculated one from the Alexandria database", "space_group": "P4_2/nmc", "origin_choice": 2, "cell": {"a": 9.286, "c": 6.87}, "sites": [["Ba", "8g", 0.25, 0.0297, 0.5777], ["Ta", "2a", 0.75, 0.25, 0.75], ["P", "8g", 0.25, 0.5342, 0.0535]]}}, "notes_on_the_results": {"notes": ["The states at the Fermi level are averaged over about 0.1 eV. Its bands overlap so little that this average may be what gives it most of them, so they and the Sommerfeld coefficient are only rough.", "Through its 6 P, Ba shares a face with 1 Ta, edges with 12 Ba, and corners with 6 Ba (Ba–P–Ba 160 to 161°) and 3 Ta. Through its 4 P, Ta shares faces with 4 Ba, and corners with 12 Ba.", "It has no gap, as the valence and conduction bands overlap, by at least 0.06 eV.", "With spin–orbit coupling it has no gap, as the valence and conduction bands, of both spins together, overlap by at least 0.07 eV. Without it there is none, as they overlap by at least 0.06 eV. The two overlaps come from different k-points, so a change in them needn't all be the coupling's."]}, "run_times": {"relaxation_and_ground_state": ["The learned potential PET-MAD, first guess at the structure, which DFT may not use (18 atoms): 11 s on 4 vCPUs (AMD EPYC).", "r²SCAN+rVV10 single point, 2 runs (18 atoms): 13 s (72 k-points, light settings) and 32 s (16 k-points, spin-polarised) on 4 vCPUs (AMD EPYC).", "r²SCAN+rVV10 single point, 8 runs: from 10 s (18 atoms, 72 k-points, spin-polarised, light settings) to 30 s (36 atoms, 36 k-points, spin-polarised, light settings) on 16 vCPUs (AMD EPYC), summing to 2.2 min.", "r²SCAN+rVV10 relaxation, 2 runs (18 atoms, 72 k-points): 15 s (4 steps) and 26 s (spin-polarised, 5 steps) on 16 vCPUs (AMD EPYC).", "r²SCAN+rVV10 single point with band energies, 4 runs (18 atoms, 160 k-points, spin-polarised): from 21 s (bands at 12 k-points) to 42 s (bands at 66 k-points) on 16 vCPUs (AMD EPYC), summing to 2.0 min.", "r²SCAN+rVV10 single point with density of states (18 atoms, 54 k-points, 432-point k-mesh for the density of states, spin-polarised): 31 s on 16 vCPUs (AMD EPYC).", "r²SCAN+rVV10+SOC single point with density of states (18 atoms, 54 k-points, 432-point k-mesh for the density of states): 66 s on 16 vCPUs (AMD EPYC).", "r²SCAN+rVV10+SOC single point with band energies (18 atoms, 54 k-points, bands at 18 k-points): 51 s on 16 vCPUs (AMD EPYC).", "Together these used 2.0 vCPU-hours."]}}